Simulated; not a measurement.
{"formula": "Y2ScZn2", "space_group": "Immm", "property": "electric field gradients and quadrupole couplings", "method": {"name": "r²SCAN", "program": "dft", "known_error": "In our tests on 74 crystals, none a known magnet or with a U, 83 quadrupole couplings lay typically 10% from the measured ones, but small ones can be far off, and in four salts with nearly degenerate d orbitals Fe's Mössbauer splittings were mostly 1.6 to 3 times too large."}, "notes": ["The gradients are those of the magnetic state, whose order, uneven filling of the orbitals or slight distortion can give a site a gradient or an asymmetry that the structure's symmetry forbids.", "The remaining notes are on the crystal's structure and ground state.", "r²SCAN can give a metal moments that are too large, or that the real one lacks, and can choose the wrong order."], "caution": "Some of these results are doubtful; see the notes after them.", "structure": {"cell": {"a": 3.841, "b": 6.516, "c": 9.654}, "sites": [["Y", "4i", 0, 0, 0.2943], ["Sc", "2b", 0, 0.5, 0.5], ["Zn", "4g", 0, 0.3006, 0]], "relaxed_in": "r²SCAN", "starting_structure": "a calculated one from the Alexandria database"}, "values": {"sites": null}, "ground_state": {"method": "r²SCAN", "program": "dft", "energy_above_hull_meV_per_atom": 77, "magnetic_order": "ferromagnetic"}, "notes_on_the_results": {"notes": ["The gradients are for atoms at rest. Vzz is the tensor's principal value of largest size, in 10²¹ V/m², and η its asymmetry. C_Q is the size of eQVzz/h, for ⁴⁵Sc, which has spin 7/2 and Q = −220 mb (Stone, IAEA, INDC(NDS)-0833, 2021). None is given as a value, since a gradient at Sc didn't settle.", "The gradient at Sc didn't settle, since its Vzz of about +2.98 changes by 1.93 on a coarser mesh of k-points.", "Vzz at other sites: Y +2.47, Zn +4.55. Vzz at Y is unsure, since it changes much with the k-points.", "At another element's site that isn't called unsure, a coarser mesh of k-points may change the gradient by up to a quarter, or by 0.04 × 10²¹ V/m² where it is small."]}, "run_times": {"this_property": ["r²SCAN single point with electric field gradients, 2 runs (5 atoms, spin-polarised): 71 s (1,728 k-points) and 1.9 min (3,600 k-points) on 16 vCPUs (Intel Xeon)."]}}